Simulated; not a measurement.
{"formula": "K3Ce3MgS8", "space_group": "R-3m", "property": "orbital make-up of the electronic states", "method": {"name": "r²SCAN+rVV10, with Löwdin's projections of the states", "program": "our DFT code", "known_error": "In our tests on 61 crystals, our DFT code and VASP agreed within 0.05 eV on a centre and 1 point on a share nine times in ten, but another choice of orbitals often changes a share by 10 to 60% of itself, and typically moves a centre by 0.1 eV, or by 0.3 for an early metal's d and 0.7 for a metal's p."}, "notes": ["Our DFT code projects the states on free atoms' orbitals, made orthogonal by Löwdin's method, and our own script averages over energy, so counts and shares are approximate.", "A shell's centre is the mean energy of the middle 80% of its filled states, over all its element's atoms, and its marks are the means around their 10% and 90% points. Its count includes its share of the bonds, so a formally empty shell has one too.", "Energies are from the Fermi level, and states are counted down to −12 eV, or −17 for K 3p, Ce 5d and S 3p. A shell may have gaps between its marks, so its centre is a mean and needn't be a level. Weight in a distant band can pull a mark far out, and the centre too.", "Densities of states are of both spins, and are converged to about 5%, except beside narrow peaks and in dips. Those at the Fermi level are averaged over about 0.1 eV, so beside a steep edge they take in its tail.", "The empty d shell of K isn't projected on, though those of Ca, Sr and Ba are. So the other atoms' figures take in part of that weight, and can read up to about a fifth higher than they would beside one of those three.", "Most metals' empty p shells aren't projected on, so their neighbours' counts and shares take in part of that weight.", "The d shell of Ce is wide enough to take in part of the neighbours' states, so its weight in the filled states and at the Fermi level can be too high.", "These states are calculated without spin–orbit coupling, which would split Ce 4f.", "The remaining notes are on the crystal's structure and ground state.", "r²SCAN leaves the 4f electron of trivalent Ce at the Fermi level, which can make an insulator a metal. A partly filled 4f shell has several states in r²SCAN, and a calculation can end in one that is up to 0.1 eV per atom above the lowest.", "r²SCAN+rVV10 can give a metal moments that are too large, or that the real one lacks, and can choose the wrong order."], "caution": "The crystal's structure or ground state is in some doubt; see the notes after the results.", "values": {"filled_shells": {"K 3p": {"electrons_per_atom": 6.0, "centre_eV": -13.75, "lower_mark_eV": -13.9, "upper_mark_eV": -13.5}, "Ce 5d": {"electrons_per_atom": 2.0, "centre_eV": null, "lower_mark_eV": null, "upper_mark_eV": -2.0}, "Ce 4f": {"electrons_per_atom": 1.0, "centre_eV": -1.22, "lower_mark_eV": -2.5, "upper_mark_eV": 0.0}, "S 3p": {"electrons_per_atom": 4.8, "centre_eV": -2.34, "lower_mark_eV": -3.5, "upper_mark_eV": -1.4}}, "states_at_the_fermi_level_per_eV_per_atom": 0.91, "mean_states_per_eV_per_atom_in_ranges_from_the_fermi_level": {"−1.5 to 0 eV": 0.4, "−0.3 to 0 eV": 0.2, "0 to 0.3 eV": 0.46, "0 to 1.5 eV": 1.83}, "shares_at_the_fermi_level_percent": {"Ce 4f": 99}, "states_at_the_fermi_level_per_eV_per_atom_of_its_element": {"Ce 5d": 0.009, "Ce 4f": 4.5, "S 3p": 0.005}}, "structure": {"cell": {"a": 8.079, "c": 21.961}, "sites": [["K", "9d", 0.5, 0, 0.5], ["Ce", "9e", 0.5, 0, 0], ["Mg", "3a", 0, 0, 0], ["S", "6c", 0, 0, 0.2636], ["S", "18h", 0.1635, 0.8365, 0.0648]], "relaxed_in": "r²SCAN+rVV10", "starting_structure": "a calculated one from the Alexandria database"}, "ground_state": {"method": "r²SCAN+rVV10", "program": "our DFT code", "energy_above_hull_meV_per_atom": 61, "magnetic_order": "ferromagnetic", "kind_of_order_is_decided_in_this_method": false}, "notes_on_the_results": {"notes": ["Part of Ce 5d lies far down, among the s bands, which pull its lower mark down to −12.0 eV, and can pull its centre too, which comes out at −4.00 eV, so neither is given as a value.", "Within 1.5 eV of the Fermi level the density of states, per eV and atom and averaged over about 0.1 eV, is highest (4.76) at +0.90 eV. It stays above half of that from +0.73 to +1.18 eV. Unaveraged, it is under 0.002, as in a gap or a very light band, from about −1.07 to −0.07 eV.", "The remaining notes are on the crystal's structure and ground state.", "The magnetic order is undecided, since the lowest states are too close to rank with confidence.", "The ground state's Fermi level lies less than 0.1 eV above a gap of about 1.1 eV, with 1 electron between them for every 15 atoms, and less than 0.1 eV below a gap of about 0.4 eV, with 2 holes between them for every 15 atoms."]}, "run_times": {"this_property": ["Our DFT code, r²SCAN+rVV10 single point with density of states (15 atoms, 6×6×6 k-mesh, 10×10×10 k-mesh for the density of states, spin-polarised): 4.4 min on 16 vCPUs (Intel Xeon)."]}}